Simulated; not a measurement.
{"series": "The ions of TaF₂₋ₙClₙ, in the gas", "what_changes": "the number of F ligands that Cl replaces, n", "about": "These values are gathered from the members' own records, and the series may have further members that aren't given here. A pair of members is compared in the methods that have both. The methods disagree on it if two put it in opposite orders, each by more than any stated margin, and it's otherwise too close to tell if one is within that margin. Signs are counted likewise. A percentage is null where the mean size is within the margin. Agreement between methods doesn't show that they're right.", "quantities": [{"quantity": "the vertical ionisation energy, in eV", "methods_and_checks": ["Single points in PySCF, in a triple-zeta basis with diffuse functions (quadruple zeta for CCSD(T)), on ωB97X-D3(BJ) structures, with a shared spin–orbit shift and, unless the value is vertical, zero-point energy. A member may never have been made. The check that follows covers only the members that are marked as within it. On 24 measured vertical ionisation energies of transition metals' compounds (d⁰ and d¹⁰ halides and oxides, metallocenes and two carbonyls), ωB97M-V is off by a mean of 0.22 eV (2.3%), which passes the limit of 5% that was set beforehand, as do its trends."], "members": [{"member": "TaF2", "note": "The methods disagree on the spin of TaF2: the doublet is lower in ωB97M-V, by up to 0.05 eV. The relaxed TaF2 is taken as the quartet in every method.", "ωB97M-V": 8.45, "PBE0-D3(BJ)": 8.6, "r²SCAN-D4": 8.54, "B2GP-PLYP-D3(BJ)": 8.41, "CCSD(T)": 8.46}, {"member": "TaFCl", "note": "The doublet of TaFCl lies too close to its quartet to be sure of its spin.", "ωB97M-V": 8.28, "PBE0-D3(BJ)": 8.37, "r²SCAN-D4": 8.31, "B2GP-PLYP-D3(BJ)": 8.22, "CCSD(T)": 8.29}, {"member": "TaCl2", "note": "The methods disagree on the spin of TaCl2: the doublet is lower in ωB97M-V, by up to 0.03 eV. The relaxed TaCl2 is taken as the quartet in every method.", "ωB97M-V": 8.09, "PBE0-D3(BJ)": 8.14, "r²SCAN-D4": 8.08, "B2GP-PLYP-D3(BJ)": 8.01, "CCSD(T)": 8.09}], "agreement": {"margin": 0.05, "all methods": {"on_each_member's_sign": {"agree": 3, "disagree": 0}, "on_each_pair's_order": {"agree": 3, "disagree": 0}}, "PBE0-D3(BJ) against ωB97M-V": {"on_each_member's_sign": {"agree": 3, "disagree": 0}, "on_each_pair's_order": {"agree": 3, "disagree": 0}, "mean_difference": 0.0967, "mean_absolute_difference_as_percent_of_the_mean_size": 1.2, "mean_absolute_difference_in_changes_between_members_as_percent_of_their_mean_size": 27.8}, "r²SCAN-D4 against ωB97M-V": {"on_each_member's_sign": {"agree": 3, "disagree": 0}, "on_each_pair's_order": {"agree": 3, "disagree": 0}, "mean_difference": 0.0367, "mean_absolute_difference_as_percent_of_the_mean_size": 0.5, "mean_absolute_difference_in_changes_between_members_as_percent_of_their_mean_size": 27.8}, "B2GP-PLYP-D3(BJ) against ωB97M-V": {"on_each_member's_sign": {"agree": 3, "disagree": 0}, "on_each_pair's_order": {"agree": 3, "disagree": 0}, "mean_difference": -0.06, "mean_absolute_difference_as_percent_of_the_mean_size": 0.7, "mean_absolute_difference_in_changes_between_members_as_percent_of_their_mean_size": 11.1}, "CCSD(T) against ωB97M-V": {"on_each_member's_sign": {"agree": 3, "disagree": 0}, "on_each_pair's_order": {"agree": 3, "disagree": 0}, "mean_difference": 0.00667, "mean_absolute_difference_as_percent_of_the_mean_size": 0.1, "mean_absolute_difference_in_changes_between_members_as_percent_of_their_mean_size": 2.8}}}, {"quantity": "the adiabatic ionisation energy, in eV", "methods_and_checks": ["Single points in PySCF, in a triple-zeta basis with diffuse functions (quadruple zeta for CCSD(T)), on ωB97X-D3(BJ) structures, with a shared spin–orbit shift and, unless the value is vertical, zero-point energy. A member may never have been made. Each ion has the lowest form that any start reached. Other isomers weren't searched for, and may lie lower. The check that follows covers only the members that are marked as within it. On 23 measured adiabatic ionisation energies of transition metals' compounds (small oxides, carbonyls, Cp compounds and three monofluorides), ωB97M-V is off by a mean of 0.22 eV (2.9%), which passes the limit of 5% that was set beforehand, as do its trends."], "members": [{"member": "TaF2", "note": "The methods disagree on the spin of TaF2: the doublet is lower in ωB97M-V, by up to 0.05 eV. The relaxed TaF2 is taken as the quartet in every method.", "ωB97M-V": 7.99, "PBE0-D3(BJ)": 8.1, "r²SCAN-D4": 8.02, "B2GP-PLYP-D3(BJ)": 8.04, "CCSD(T)": 8.11}, {"member": "TaFCl", "note": "The doublet of TaFCl lies too close to its quartet to be sure of its spin.", "ωB97M-V": 7.85, "PBE0-D3(BJ)": 7.92, "r²SCAN-D4": 7.85, "B2GP-PLYP-D3(BJ)": 7.87, "CCSD(T)": 7.96}, {"member": "TaCl2", "note": "The methods disagree on the spin of TaCl2: the doublet is lower in ωB97M-V, by up to 0.03 eV. The relaxed TaCl2 is taken as the quartet in every method.", "ωB97M-V": 7.72, "PBE0-D3(BJ)": 7.76, "r²SCAN-D4": 7.7, "B2GP-PLYP-D3(BJ)": 7.7, "CCSD(T)": 7.82}], "agreement": {"margin": 0.05, "all methods": {"on_each_member's_sign": {"agree": 3, "disagree": 0}, "on_each_pair's_order": {"agree": 3, "disagree": 0}}, "PBE0-D3(BJ) against ωB97M-V": {"on_each_member's_sign": {"agree": 3, "disagree": 0}, "on_each_pair's_order": {"agree": 3, "disagree": 0}, "mean_difference": 0.0733, "mean_absolute_difference_as_percent_of_the_mean_size": 0.9, "mean_absolute_difference_in_changes_between_members_as_percent_of_their_mean_size": 25.9}, "r²SCAN-D4 against ωB97M-V": {"on_each_member's_sign": {"agree": 3, "disagree": 0}, "on_each_pair's_order": {"agree": 3, "disagree": 0}, "mean_difference": 0.00333, "mean_absolute_difference_as_percent_of_the_mean_size": 0.2, "mean_absolute_difference_in_changes_between_members_as_percent_of_their_mean_size": 18.5}, "B2GP-PLYP-D3(BJ) against ωB97M-V": {"on_each_member's_sign": {"agree": 3, "disagree": 0}, "on_each_pair's_order": {"agree": 3, "disagree": 0}, "mean_difference": 0.0167, "mean_absolute_difference_as_percent_of_the_mean_size": 0.4, "mean_absolute_difference_in_changes_between_members_as_percent_of_their_mean_size": 25.9}, "CCSD(T) against ωB97M-V": {"on_each_member's_sign": {"agree": 3, "disagree": 0}, "on_each_pair's_order": {"agree": 3, "disagree": 0}, "mean_difference": 0.11, "mean_absolute_difference_as_percent_of_the_mean_size": 1.4, "mean_absolute_difference_in_changes_between_members_as_percent_of_their_mean_size": 7.4}}}, {"quantity": "the adiabatic electron affinity, in eV", "methods_and_checks": ["Single points in PySCF, in a triple-zeta basis with diffuse functions (quadruple zeta for CCSD(T)), on ωB97X-D3(BJ) structures, with a shared spin–orbit shift and, unless the value is vertical, zero-point energy. A member may never have been made. Each ion has the lowest form that any start reached. Other isomers weren't searched for, and may lie lower. The check that follows covers only the members that are marked as within it. On 36 measured adiabatic electron affinities of transition metals' compounds (mostly oxides and carbonyls, with only two halides), ωB97M-V is off by a mean of 0.20 eV (9.8%), which passes the limit of 12% that was set beforehand, as do its trends."], "members": [{"member": "TaF2", "note": "The methods disagree on the spin of TaF2: the doublet is lower in ωB97M-V, by up to 0.05 eV. The relaxed TaF2 is taken as the quartet in every method. The methods disagree on the spin of TaF2⁻: the singlet is lower in r²SCAN-D4, by up to 0.10 eV. The relaxed TaF2⁻ is taken as the triplet in every method.", "ωB97M-V": 1.52, "PBE0-D3(BJ)": 1.21, "r²SCAN-D4": 1.07, "B2GP-PLYP-D3(BJ)": 1.39, "CCSD(T)": 1.46}, {"member": "TaFCl", "note": "The methods disagree on the spin of TaFCl⁻: the singlet is lower in r²SCAN-D4, by up to 0.11 eV. The relaxed TaFCl⁻ is taken as the triplet in every method. The doublet of TaFCl lies too close to its quartet to be sure of its spin.", "ωB97M-V": 1.6, "PBE0-D3(BJ)": 1.27, "r²SCAN-D4": 1.13, "B2GP-PLYP-D3(BJ)": 1.47, "CCSD(T)": 1.54}, {"member": "TaCl2", "note": "The methods disagree on the spin of TaCl2: the doublet is lower in ωB97M-V, by up to 0.03 eV. The relaxed TaCl2 is taken as the quartet in every method. The methods disagree on the spin of TaCl2⁻: the singlet is lower in r²SCAN-D4, by up to 0.10 eV. The relaxed TaCl2⁻ is taken as the triplet in every method.", "ωB97M-V": 1.7, "PBE0-D3(BJ)": 1.34, "r²SCAN-D4": 1.2, "B2GP-PLYP-D3(BJ)": 1.56, "CCSD(T)": 1.62}], "agreement": {"margin": 0.05, "all methods": {"on_each_member's_sign": {"agree": 3, "disagree": 0}, "on_each_pair's_order": {"agree": 3, "disagree": 0}}, "PBE0-D3(BJ) against ωB97M-V": {"on_each_member's_sign": {"agree": 3, "disagree": 0}, "on_each_pair's_order": {"agree": 3, "disagree": 0}, "mean_difference": -0.333, "mean_absolute_difference_as_percent_of_the_mean_size": 20.7, "mean_absolute_difference_in_changes_between_members_as_percent_of_their_mean_size": 27.8}, "r²SCAN-D4 against ωB97M-V": {"on_each_member's_sign": {"agree": 3, "disagree": 0}, "on_each_pair's_order": {"agree": 3, "disagree": 0}, "mean_difference": -0.473, "mean_absolute_difference_as_percent_of_the_mean_size": 29.5, "mean_absolute_difference_in_changes_between_members_as_percent_of_their_mean_size": 27.8}, "B2GP-PLYP-D3(BJ) against ωB97M-V": {"on_each_member's_sign": {"agree": 3, "disagree": 0}, "on_each_pair's_order": {"agree": 3, "disagree": 0}, "mean_difference": -0.133, "mean_absolute_difference_as_percent_of_the_mean_size": 8.3, "mean_absolute_difference_in_changes_between_members_as_percent_of_their_mean_size": 5.6}, "CCSD(T) against ωB97M-V": {"on_each_member's_sign": {"agree": 3, "disagree": 0}, "on_each_pair's_order": {"agree": 3, "disagree": 0}, "mean_difference": -0.0667, "mean_absolute_difference_as_percent_of_the_mean_size": 4.1, "mean_absolute_difference_in_changes_between_members_as_percent_of_their_mean_size": 11.1}}}, {"quantity": "the peak of the total cross section for ionisation by electrons, in Å²", "methods_and_checks": ["The binary-encounter-Bethe (BEB) model, on PySCF's Hartree–Fock orbitals with its threshold moved to DFT's ionisation energy, or on G₀W₀'s levels from ωB97X-D3(BJ). Both have core potentials beyond Ne. On 1 measured peak cross section of a transition metal's compound, BEB on Hartree–Fock's levels is off by 0.30 Å² (2.0%), but that is too few to judge."], "members": [{"member": "TaF2", "note": "The methods disagree on the spin of TaF2: the doublet is lower in ωB97M-V, by up to 0.05 eV. The relaxed TaF2 is taken as the quartet in every method.", "BEB on Hartree–Fock's levels": 6.74, "BEB on G₀W₀'s levels": 7.66}, {"member": "TaFCl", "note": "The doublet of TaFCl lies too close to its quartet to be sure of its spin.", "BEB on Hartree–Fock's levels": 9.06, "BEB on G₀W₀'s levels": 9.98}, {"member": "TaCl2", "note": "The methods disagree on the spin of TaCl2: the doublet is lower in ωB97M-V, by up to 0.03 eV. The relaxed TaCl2 is taken as the quartet in every method.", "BEB on Hartree–Fock's levels": 11.5, "BEB on G₀W₀'s levels": 12.5}], "agreement": {"BEB on G₀W₀'s levels against BEB on Hartree–Fock's levels": {"on_each_member's_sign": {"agree": 3, "disagree": 0}, "on_each_pair's_order": {"agree": 3, "disagree": 0}, "mean_difference": 0.947, "mean_absolute_difference_as_percent_of_the_mean_size": 10.4, "mean_absolute_difference_in_changes_between_members_as_percent_of_their_mean_size": 1.7}}}, {"quantity": "the mean static electronic polarisability, in Å³", "methods_and_checks": ["ωB97M-V without its VV10 term, in PySCF, with all electrons in x2c-TZVPPall and diffuse functions. The polarisability is the electronic part alone, from the dipole in small static fields. The check that follows covers only the members that are marked as within it. On 16 measured polarisabilities (of hydrides, halides, three metallocenes and OsO4), ωB97M-V is off by a mean of 0.31 Å³ (3.6%), which passes the limit of 6% that was set beforehand, as do its trends."], "members": [{"member": "TaF2", "note": "The methods disagree on the spin of TaF2: the doublet is lower in ωB97M-V, by up to 0.05 eV. The relaxed TaF2 is taken as the quartet in every method.", "ωB97M-V": 7.6}, {"member": "TaFCl", "note": "The doublet of TaFCl lies too close to its quartet to be sure of its spin.", "ωB97M-V": 9.27}, {"member": "TaCl2", "note": "The methods disagree on the spin of TaCl2: the doublet is lower in ωB97M-V, by up to 0.03 eV. The relaxed TaCl2 is taken as the quartet in every method.", "ωB97M-V": 11.2}]}]}